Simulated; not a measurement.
{"formula": "Ba2Ag3InAl4", "space_group": "P-4m2", "property": "relaxed structure and formation energy", "method": {"name": "r²SCAN", "program": "dft", "known_error": "On alloys and other crystals with few anions or none in our tests, it missed measured formation enthalpies by 0.05 eV per atom and volumes by 1.5% on average. Its competing phases and elements may have used any of our builds. Put on one zero, their energies agreed within 0.13 meV per atom in nine of ten, but about one magnetic run in fifty ended in another state."}, "notes": ["A learned potential took the relaxation's first steps, and DFT finished it. No distortion of lower symmetry was looked for, except any that an order of spins or orbitals brings, so the crystal may be unstable against one.", "The hull is built from a list of measured and predicted phases of these elements, in the same method. Most of those were relaxed by a learned potential and then loosely by DFT, which in a few left the potential's cell as it was.", "In our tests the cohesive energies of 22 transition metals missed by 0.4 eV per atom on average, and a compound carries its elements' errors in proportion.", "The states at the Fermi level are averaged over about 0.1 eV.", "A label such as Ag1 counts that element's sites, in the structure's order.", "The formation energy is relative to bcc Ba, fcc Ag, tetragonal In and fcc Al.", "Our list of phases has no other structure of this formula, so none was compared."], "values": {"formation_energy_eV_per_atom": -0.261, "energy_above_hull_meV_per_atom": 95, "cohesive_energy_eV_per_atom": 3.21, "band_gap_eV": 0.0, "states_at_fermi_level_per_eV_per_atom": 0.51, "unenhanced_sommerfeld_coefficient_mJ_per_K2_per_mol_of_atoms": 1.2, "density_g_per_cm3": 5.62, "volume_Å3_per_atom": 24.26, "magnetic_order": "none", "dimensions_of_bonding": 3, "is_polar": false, "nearest_neighbours_Å": {"Ag–Al": 2.69, "In–Al": 2.79, "Ba–Al": 3.52}, "neighbours": {"Ba": "8 Al (4 at 3.52 and 4 at 3.63 Å), 6 Ag (4 at 3.56 and 2 at 3.69 Å) and 2 In at 3.69 Å", "Ag1": "4 Al at 2.79 Å, 4 In at 3.27 Å and 4 Ba at 3.69 Å [distorted cuboctahedron]", "Ag2": "5 Al (4 at 2.69 and 1 at 2.73 Å) and 4 Ba at 3.56 Å", "In": "4 Al at 2.79 Å, 4 Ag at 3.27 Å and 4 Ba at 3.69 Å [distorted cuboctahedron]", "Al1 and Al2": "4 Ag at 2.69 Å, 4 Al at 3.27 Å and 4 Ba at 3.63 Å", "Al3": "3 Ag (1 at 2.73 and 2 at 2.79 Å), 2 In at 2.79 Å and 4 Ba at 3.52 Å"}, "lowest_mixture_of_other_formulas": [{"formula": "Ba2Ag5Al5", "space_group": "Amm2", "share_of_atoms": 0.72, "formation_energy_eV_per_atom": -0.306, "structure_is_from": "the Materials Project"}, {"formula": "BaIn2", "space_group": "Imma", "share_of_atoms": 0.15, "formation_energy_eV_per_atom": -0.655, "structure_is_from": "the Materials Project"}, {"formula": "BaAl4", "space_group": "I4/mmm", "share_of_atoms": 0.102, "formation_energy_eV_per_atom": -0.28, "structure_is_from": "the Materials Project"}, {"formula": "Ba21Al40", "space_group": "P31m", "share_of_atoms": 0.028, "formation_energy_eV_per_atom": -0.298, "structure_is_from": "the Materials Project"}], "energy_above_that_mixture_meV_per_atom": 95}, "structure": {"cell": {"a": 4.623, "c": 11.355}, "sites": [["Ba", "2g", 0, 0.5, 0.2538], ["Ag", "1a", 0, 0, 0], ["Ag", "2g", 0, 0.5, 0.622], ["In", "1b", 0.5, 0.5, 0], ["Al", "1c", 0.5, 0.5, 0.5], ["Al", "1d", 0, 0, 0.5], ["Al", "2g", 0, 0.5, 0.8621]], "relaxed_in": "r²SCAN", "before_relaxation": {"source": "a calculated one from the Alexandria database", "space_group": "P-4m2", "cell": {"a": 4.673, "c": 11.285}, "sites": [["Ba", "2g", 0, 0.5, 0.2544], ["Ag", "1a", 0, 0, 0], ["Ag", "2g", 0, 0.5, 0.6216], ["In", "1b", 0.5, 0.5, 0], ["Al", "1c", 0.5, 0.5, 0.5], ["Al", "1d", 0, 0, 0.5], ["Al", "2g", 0, 0.5, 0.8606]]}}, "notes_on_the_results": {"notes": ["No lower state came from starting with parallel or opposed spins."]}, "run_times": {"relaxation_and_ground_state": ["The learned potential PET-MAD, first guess at the structure, which DFT may not use (10 atoms): 11 s on 4 vCPUs (AMD EPYC).", "r²SCAN single point, 11 runs: from 11 s (10 atoms, 128 k-points, light settings) to 56 s (20 atoms, 64 k-points, spin-polarised, light settings) on 4 vCPUs, summing to 4.4 min.", "r²SCAN single point (20 atoms, 64 k-points, spin-polarised, light settings): 26 s on 16 vCPUs (Intel Xeon).", "r²SCAN relaxation (10 atoms, 192 k-points, 5 steps): 7 s on 16 vCPUs (AMD EPYC).", "r²SCAN single point with band energies (10 atoms, 196 k-points, bands at 101 k-points): 8 s on 16 vCPUs (AMD EPYC).", "Together these used 29 vCPU-minutes."]}}